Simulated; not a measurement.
{"formula": "TlAg2SrF8", "space_group": "P2/m", "property": "band gap", "method": {"name": "HSE06, without phonons or spin–orbit coupling", "program": "dft", "known_error": "We have no test on such magnets, and in our tests on 44 magnetic insulators of 3d metals HSE06 missed the measured gap by 0.7 eV on average."}, "notes": ["The least direct gap is taken within one spin.", "Spin–orbit coupling, which is left out, may narrow or close this gap.", "In our tests on 202 insulators with thallium, it took 0.15 eV off the gap in the median, and up to 1.0.", "HSE06 with spin–orbit coupling isn't set up here for magnets.", "Coordinates of k are in the reciprocal axes of the conventional cell.", "The remaining notes are on the crystal's structure and ground state.", "Without a U, r²SCAN can turn an insulating oxide or halide with moments into a metal.", "r²SCAN can give a metal moments that are too large, or that the real one lacks, and can choose the wrong order."], "caution": "The crystal's structure or ground state is in some doubt; see the notes after the results.", "values": {"band_gap_eV": 0.23, "gap_type": "indirect", "valence_top_at": "zone-boundary point k = (0.5, 0.5, −0.5)", "conduction_bottom_at": "zone-boundary point k = (0.5, 0, −0.5)", "least_direct_gap_eV": 0.33, "least_direct_gap_at": "zone-boundary point k = (0.5, 0.5, −0.5)", "band_gap_with_spin_orbit_eV": null, "sizes_of_the_largest_moments_within_atomic_spheres_μB": {"Ag": 0.34}}, "structure": {"cell": {"a": 5.538, "b": 4.071, "c": 7.71, "beta": 93.92}, "sites": [["Tl", "1a", 0, 0, 0], ["Ag", "2n", 0.4975, 0.5, 0.2466], ["Sr", "1c", 0, 0, 0.5], ["F", "2m", 0.2388, 0, 0.241], ["F", "2m", 0.2421, 0, 0.7872], ["F", "2n", 0.2329, 0.5, 0.0161], ["F", "2n", 0.2586, 0.5, 0.518]], "relaxed_in": "r²SCAN", "starting_structure": "a calculated one from the Alexandria database"}, "ground_state": {"method": "r²SCAN", "program": "dft", "energy_above_hull_meV_per_atom": 37, "band_gap_eV": 0.0, "band_gap_with_spin_orbit_eV": 0.0, "magnetic_order": "ferromagnetic", "kind_of_order_is_decided_in_this_method": false}, "notes_on_the_results": {"notes": ["Both edges belong to the minority spin.", "The remaining notes are on the crystal's structure and ground state.", "The magnetic order is undecided, since the lowest states are too close to rank with confidence.", "The ground state's Fermi level lies about 0.3 eV above a gap of about 0.4 eV, with 1 electron between them for every 12 atoms, and about 0.2 eV below a gap of about 1.0 eV, with 1 hole between them for every 12 atoms."]}, "run_times": {"this_property": ["HSE06 single point with band energies, 3 runs (12 atoms, 105 k-points, spin-polarised): from 58 s (bands at 7 k-points) to 2.0 min (bands at 13 k-points) on 16 vCPUs (Intel Xeon), summing to 4.4 min.", "PBEsol+U single point, 2 runs (12 atoms, 18 k-points, spin-polarised): 8 to 9 s each on 4 vCPUs (Intel Xeon).", "PBEsol+U search for the lowest filling of the orbitals (12 atoms, 18 k-points, spin-polarised, light settings): 10 s on 4 vCPUs (Intel Xeon).", "Together these used 72 vCPU-minutes."]}}